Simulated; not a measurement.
{"formula": "Fr2NbOF5", "space_group": "I4mm", "property": "electric field gradients and quadrupole couplings", "method": {"name": "r²SCAN", "program": "dft", "known_error": "In our tests on 74 crystals, 83 quadrupole couplings of various elements lay typically 10% from the measured ones, and within 25% four times in five, though small ones can be far off."}, "notes": ["The gradients are for atoms at rest. Vzz is the tensor's principal value of largest size. A coupling is the size of eQVzz/h, for the isotope's tabulated quadrupole moment Q (Stone, IAEA, INDC(NDS)-0833, 2021). A site's number counts its element's sites in the structure's order.", "We haven't compared a gradient at Fr with measurement, so the known error doesn't cover it.", "The values leave out spin–orbit coupling.", "The remaining notes are on the crystal's structure and ground state.", "Nearly all the compounds of Fr from which the hull is built are copies of like elements' compounds, so a missing competing phase is likelier than usual.", "In a wide-gap oxide of Ti, V, Nb, Ta, Mo or W, the gap in r²SCAN is typically 0 to 15% below the measured edge of absorption, by our tests."], "caution": "Some of these results are doubtful; see the notes after them.", "structure": {"cell": {"a": 6.46, "c": 9.905}, "sites": [["Fr", "4b", 0, 0.5, 0], ["Nb", "2a", 0, 0, 0.2428], ["O", "2a", 0, 0, 0.0654], ["F", "2a", 0, 0, 0.4536], ["F", "8c", 0.2129, 0.2129, 0.2635]], "relaxed_in": "r²SCAN", "starting_structure": "a guess, made by putting other elements into another crystal's structure, with its cell estimated from like compounds, by learned potentials and a fit to DFT's volumes"}, "values": {"sites": {"Fr": {"Vzz_1e21_V_per_m2": 4.38, "asymmetry": 0.16}, "Nb": {"Vzz_1e21_V_per_m2": -12.2, "asymmetry": 0.0, "Vzz_axis": "along c (towards a neighbouring O)", "isotope": "93Nb", "quadrupole_coupling_size_MHz": 94.5, "highest_NQR_line_MHz": 15.8}, "O": {"Vzz_1e21_V_per_m2": -5.38, "asymmetry": 0.0, "isotope": "17O", "quadrupole_coupling_size_MHz": 3.33, "highest_NQR_line_MHz": 0.999}, "F1": {"Vzz_1e21_V_per_m2": 2.09, "asymmetry": 0.0}, "F2": {"Vzz_1e21_V_per_m2": 3.83, "asymmetry": 0.85}}}, "ground_state": {"method": "r²SCAN", "program": "dft", "energy_above_hull_meV_per_atom": 0, "magnetic_order": "none"}, "notes_on_the_results": {"notes": ["By Löwdin's projections, Nb's d orbitals hold 2.88 electrons, and dxy + dx²−y² − (dxz + dyz)/2 − dz² is −0.32, with z along the axis of Vzz. These counts move charge from anions to cations, so they compare only between sites with like neighbours, and to about 0.03 electron. A positive imbalance makes Vzz more positive, but uneven p orbitals, which aren't counted, often outweigh it.", "Where the asymmetry is near 1, Vzz's sign and axis say little."]}, "run_times": {"this_property": ["r²SCAN single point with electric field gradients (9 atoms, 200 k-points): 30 s on 4 vCPUs (Intel Xeon).", "r²SCAN single point (9 atoms, 200 k-points): 36 s on 4 vCPUs (Intel Xeon).", "Together these used 4.4 vCPU-minutes."]}}